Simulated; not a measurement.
{"formula": "Ti3NbIn2", "space_group": "Cmmm", "property": "plasma frequency and Fermi velocity", "method": {"name": "r²SCAN", "program": "The DFT code and BoltzTraP2 26.3.1", "known_error": "In our tests on 28 metals, its plasma frequencies missed the measured ones by 13% in the median and were mostly too high, most of all in the magnets Fe and FeSn, at 1.7 and 2.6 times the measured."}, "notes": ["BoltzTraP2 interpolated the bands from 430 irreducible k-points. The sums over the Fermi surface are at 300 K, without spin–orbit coupling. The plasma frequency is Drude's, unscreened. All electrons are taken to have one mean free path λ, which isn't calculated. Correlations that make electrons heavier are left out."], "values": {"plasma_frequency_eV": 1.95, "rms_fermi_velocity_1e5_m_per_s": 2.24, "resistivity_times_mean_free_path_1e-16_ohm_m2": 30.5, "lowest_plasma_frequency_eV": 1.73, "highest_plasma_frequency_eV": 2.2, "resistivity_times_mean_free_path_along_best_axis_1e-16_ohm_m2": 25.9, "resistivity_times_mean_free_path_along_worst_axis_1e-16_ohm_m2": 37.0}, "structure": {"cell": {"a": 4.775, "b": 14.193, "c": 6.52}, "sites": [["Ti", "4k", 0, 0, 0.2409], ["Ti", "8n", 0, 0.3261, 0.2298], ["Nb", "4i", 0, 0.1626, 0], ["In", "2b", 0.5, 0, 0], ["In", "2c", 0.5, 0, 0.5], ["In", "4j", 0, 0.164, 0.5]], "relaxed_in": "r²SCAN", "starting_structure": "a calculated one from the Alexandria database"}, "ground_state": {"method": "r²SCAN", "program": "dft", "energy_above_hull_meV_per_atom": 0, "magnetic_order": "none"}, "notes_on_the_results": {"notes": ["The plasma frequency is 2.20 eV along a, 1.87 along c and 1.73 along b, with a root mean square of 1.95. On their own k-mesh, these sums have 0.53 states per eV and atom at the Fermi level.", "The resistivity times λ is 25.9 × 10⁻¹⁶ Ω m² along a, 30.5 along c and 37.0 along b, with a harmonic mean of 30.5."]}, "run_times": {"this_property": ["r²SCAN single point with band energies, 5 runs (12 atoms, 192 k-points): from 12 s (bands at 70 k-points) to 21 s (bands at 430 k-points) on 16 vCPUs (AMD EPYC), summing to 82 s.", "BoltzTraP2, band interpolation and Boltzmann transport, 3 runs (12 atoms, 8 bands): from 4 s (70 irreducible k-points) to 5 s (430 irreducible k-points) on 4 vCPUs (AMD EPYC), summing to 13 s.", "Together these used 23 vCPU-minutes."]}}